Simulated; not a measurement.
{"step": "PtF6* → PtF5* + F*", "covered_by": "Si*, 25 in the cell, or 15.8 a nm²", "face": "PtSi(011)", "about": "Part of a network of reactions for the thermal atomic layer deposition of PtSi on itself. The slab was cut from the crystal at rev-vdW-DF2's lattice (a = 5.657, b = 3.626, c = 5.967 Å), and is 8.2 Å thick, with its lowest 50% of atoms held and Si outermost. In rev-vdW-DF2 it had the lowest surface energy of 37 endings of 9 low-index faces that aren't polar, each in its smallest cell, at chemical potentials midway between those of the film's equilibria with its two neighbouring solids. In rev-vdW-DF2's tests of this slab with Cl, CO and an adatom, a finer k-mesh than the energies' moved an energy of adsorption by up to 0.02 eV (1.4%), and more held layers by 0.11 eV (9.7%), where the percentages are of those energies' mean size.", "method": "Plane-wave PAW DFT in our DFT code. rev-vdW-DF2 made the structures and vibrations, from starts that learned potentials proposed, and r²SCAN+rVV10, optB88-vdW and RPBE are single points on those structures. optB88-vdW is close kin to rev-vdW-DF2, so their agreement shows little. RPBE has no dispersion, so it binds large fragments too weakly, to the slab and to each other. A star marks what is adsorbed. Energies are electronic, with no zero-point energy unless they say so. PET-MAD ran with D3 dispersion. The slab is Pt48Si48, with its lowest 48 atoms held, in a cell of 1.58 nm² by 27.5 Å, with a dipole correction. Its k-mesh is 2×2 shifted for structures and 2×2 shifted for energies, which are extrapolated from a Gaussian smearing of 0.2 eV. Each energy had a search for lower electronic states. rev-vdW-DF2's also tested for a magnet, and the other methods have spin only where it found one. In a bond or a structure the slab's atoms are marked (s) and the layer's (l), and z is from the slab's highest atom under the layer alone. Atoms count as bonded within 1.22 times the sum of their covalent radii plus 0.1 Å, and hollows of different stacking aren't told apart. Wavenumbers are with the slab held still, so by the reduced mass the stretch of a bond to one of its atoms is too low, by up to about half where that atom is much the lighter. The layer is held still too, so the stretch of a heavy atom's bond to one of its light atoms can be several times too low. The layer serves as the surface. Its atoms stay near their places in the lowest arrangement found in which all touch the slab, and none of the slab's moves by over about 1.8 Å. Each energy is taken against that layer alone. Whatever the equation names is added to the whole layer. Whether such a layer would form, or last at a process's temperature, isn't tested here. Each reactant and product is at its lowest found, in a cell of its own with the whole layer. But PtF6* was sought by landing the free molecule, so a lower form may lie behind a barrier. A path may pass through such a form, and the values still count from the given one.", "the_layer_alone_in_rev-vdW-DF2": {"copies_by_their_bonds": {"Si to 1 Pt and 1 Si": 13, "Si to 1 Si": 7, "Si to 1 Pt and 2 Si": 2, "Si to 2 Pt and 1 Si": 2, "no bond to the slab": 1}, "contacts_of_bonding_length_between_copies": {"Si–Si": 39}, "it_rebuilds_the_face": "It moves atoms of the slab by up to about 0.8 Å."}, "search": "The learned potential PET-MAD began 18 scans and 40 guesses with the bonds half made, and refined the lowest. DFT tried 3 of its lowest paths, and a lower one may exist. Moves between sites are taken to be faster than the step.", "known_errors": ["Against 15 barriers of small molecules on Ru, Rh, Ir and NiAl, derived from measurements (three are those of functionals that match molecular beams, one of them RPBE), the mean absolute error was 0.41 eV (46% of the mean size) in rev-vdW-DF2, 0.50 (55%) in r²SCAN+rVV10, 0.35 (39%) in optB88-vdW and 0.16 (18%) in RPBE. On average rev-vdW-DF2 put the 7 from the gas 0.56 eV (77%) too low, the 5 splittings on the surface 0.29 eV (31%) too low and the 3 recombinations 0.28 eV (22%) too high. In rev-vdW-DF2, 29 differences between them of over 0.2 eV (0.87 on average) were 58% off, and 86% had the right sign. So rev-vdW-DF2 missed our pass mark (0.2 eV and 25%, with differences under 50% off and 85% right in sign). RPBE met it. Trends between faces are barely tested. No measured case had a halogen, a precursor or a large ligand, or was on Mo or a silicide.", "In all 26 whole reactions that were checked against tabulated enthalpies (of metal halides, carbonyls and RuO₄), all four methods put the way from the gaseous precursor to the film too far uphill, by a mean 1.6 to 1.9 eV a molecule (47% to 57% of the mean size). Their spread doesn't show this error, and how it's shared among the steps is unknown.", "That check is of clean faces. Among spectators only two values were checked, water's binding among O on Ru and CO's barrier to burning among O on Rh (with 0.44 of a layer, against the measured 0.5), and the mean absolute error was 0.18 eV (20% of the mean size) in rev-vdW-DF2, 0.33 (37%) in r²SCAN+rVV10, 0.18 (21%) in optB88-vdW and 0.27 (30%) in RPBE. These are too few for a pass.", "A lower arrangement may exist. A fragment that is no step's reactant has seldom had such a start.", "Of 161 random states and tops on covered faces, a search twice as long from another seed found one lower by over 0.1 eV for 29 (18%), by 1.12 eV at most, and only a higher one for 25. It found one for 1 of the 2 that had none.", "In 14 random cases with no spin in the narrower cells, VASP's r²SCAN+rVV10 gave the saddles' heights over their two ends within 0.008 eV of this program's on average (1.0% of their mean size), and 0.04 eV at worst."], "outcome": "On the lowest proposed path DFT found no saddle, and its start relaxed straight to the products. The top is no stationary point: DFT relaxed it with its reacting coordinates held where PET-MAD's path was highest, and with springs on any other bond within the adsorbate that was about to part.", "top_above_the_free_molecule_eV": {"covered": {"r²SCAN+rVV10": -8.03, "optB88-vdW": -7.7, "RPBE": -6.17, "signs": "agree"}, "clean": {"rev-vdW-DF2": -6.39, "r²SCAN+rVV10": -7.18, "optB88-vdW": -6.61, "RPBE": -5.54}}, "in_rev-vdW-DF2": {"apart": {}, "along_the_path": {"top": {"eV_against_the_top_on_the_structures_mesh": 0.0, "parting_Pt1–F3_Å": 2.38, "bonded": "F to 1 Si (×3)"}, "after": {"eV_against_the_top_on_the_structures_mesh": -1.96, "parting_Pt1–F3_Å": 3.87, "bonded": "Pt to 1 Si; F to 1 Si (×4)"}}, "at_the_top": {"bonds_to_the_slab_Å": {"F3–Si(l)": [1.64], "F5–Si(l)": [1.68], "F7–Si(l)": [1.68]}, "own_bonds_Å": {"Pt1–F2": 2.02, "Pt1–F3": 2.38, "Pt1–F4": 1.89, "Pt1–F5": 2.2, "Pt1–F6": 1.93, "Pt1–F7": 2.24}, "bader_charge_e": -2.55, "bader_charges_e": {"Pt1": 1.5, "F2": -0.55, "F3": -0.84, "F4": -0.49, "F5": -0.83, "F6": -0.52, "F7": -0.82}, "work_function_eV": {"the_layer_alone": 4.58, "with_it": 6.02}, "moment_of_the_cell_μB": 0.86, "structure_Å": "Pt1 0.00 0.00 4.91; F2 -0.32 -1.93 5.40; F3 0.03 2.24 4.10; F4 -1.09 0.96 6.12; F5 1.24 -1.08 3.45; F6 1.69 0.63 5.60; F7 -1.96 -0.47 3.92; Si(l) -0.08 2.65 2.51; Si(l) 1.85 -0.57 1.98; Si(l) -2.20 -0.68 2.27"}}, "notes": ["PtF6* has no energy on this layer, as no state was found in which both stay whole.", "Past the top further bonds part, to give PtF4* + 2 F*, so the path doesn't end at the equation's products."], "doubts": ["Some of these results are doubtful; see the notes after them."], "notes_on_the_results": {"doubts": ["The top moves distant atoms of the slab or the layer by up to 0.85 Å, so its energy may include a change of the face itself."]}, "run_times": ["a search for a fragment's layers with the learned potential PET-MAD (124 atoms): 2,722 s on 16 vCPUs (AMD EPYC).", "anneals by molecular dynamics, and relaxations with a learned potential, and not DFT (121 atoms): 119 s on one shared H100.", "relaxations with a learned potential, and not DFT (121 atoms): 1 s on one shared H100.", "rev-vdW-DF2 relaxation of a slab in our DFT code, 5 runs (121 atoms): 138 to 424 s each on 16 vCPUs (AMD EPYC, Intel Xeon).", "rev-vdW-DF2 single point on a slab in our DFT code, with a search for lower electronic states, 4 runs (121 to 128 atoms): 43 to 1,473 s each on 16 vCPUs (AMD EPYC, Intel Xeon).", "a search for a fragment's poses with the learned potential PET-MAD (128 atoms): 1,688 s on 16 vCPUs (Intel Xeon).", "a search for a step's saddles with the learned potential PET-MAD (128 atoms): 2,439 s on 16 vCPUs (Intel Xeon).", "rev-vdW-DF2 search for a saddle and its ends in our DFT code, with the learned potential PET-MAD choosing the steps (128 atoms): 11,616 s on 16 vCPUs (AMD EPYC).", "r²SCAN+rVV10 single point on a slab in our DFT code, with a search for lower electronic states, 2 runs (121 to 128 atoms): 398 to 1,327 s each on 16 vCPUs (Intel Xeon).", "optB88-vdW single point on a slab in our DFT code, with a search for lower electronic states, 2 runs (121 to 128 atoms): 41 to 407 s each on 16 vCPUs (AMD EPYC).", "RPBE single point on a slab in our DFT code, with a search for lower electronic states, 2 runs (121 to 128 atoms): 62 to 433 s each on 16 vCPUs (Intel Xeon).", "rev-vdW-DF2 force constants of an adsorbate by finite differences in our DFT code, 2 runs (128 atoms): 1,616 to 3,990 s each on 16 vCPUs (Intel Xeon)."]}